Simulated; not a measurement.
{"film": "Cu", "face": "Cu(111)", "precursor": "Cu(dmap)2", "co_reactants": ["chd"], "abbreviations": {"Hdmap": "1-dimethylamino-2-propanol, C5H13NO", "dmap": "1-dimethylamino-2-propoxide, C5H12NO", "chd": "1,3-cyclohexadiene, C6H8"}, "about": "A calculated cycle of thermal atomic layer deposition (ALD), in growth on one face of the film itself, so it says nothing of nucleation on another material. Its values are calculated, and use a measurement only where they say so. The precursor and the process may never have been tried, and volatility wasn't calculated. * marks an adsorbed species, (g) a gas and (s) a solid. Formulas show which atoms are joined, and no multiple bonds.", "caveat": "In rev-vdW-DF2's tests of this slab with Cl, CO and an adatom, a finer k-mesh than the energies' moved an energy of adsorption by up to 0.02 eV (1.4%), a wider cell (where the site was the same) by 0.03 eV (2.2%), and more held layers by 0.04 eV (3.0%), where the percentages are of those energies' mean size.", "series": ["Thermal ALD on Cu(111) with chd, in which the metal's precursor changes", "Thermal ALD on Cu(111) from Cu(dmap)2, in which the co-reactant changes", "Thermal ALD from Cu(dmap)2 and chd, in which the film or its face changes"], "conditions": "Cu(dmap)2 at 10 Pa for 2 s, then chd at 100 Pa for 10 s, each followed by 5 s in vacuum.", "method": {"slab": "The slab was cut from the crystal at rev-vdW-DF2's lattice (a = 3.608 Å), and is 6.2 Å thick, with its lowest 50% of atoms held.", "dft": "Plane-wave PAW DFT in our DFT code. Each adsorbed fragment and each step was calculated alone on a slab about 11 to 14 Å wide. Learned potentials proposed poses and paths, and rev-vdW-DF2 gave the structures and the adsorbates' harmonic vibrations. r²SCAN+rVV10, optB88-vdW and RPBE are single points on those. optB88-vdW is close kin to rev-vdW-DF2, so their agreement shows little. RPBE has no dispersion, and can leave a molecule unbound on those structures, which acts as a false barrier to its landing, so its kinetics means little for bulky precursors.", "network": "The steps were listed by rule: the loss of each ligand, the scissions of small fragments, chosen transfers of H and of ligands, and the ways to volatile products. A step outside that list may be faster. A metal complex or silane that any of our cycles doses is taken only in the pose in which it lands, even where a step makes it on the face. Some have a form that is lower by 0.2 to about 2 eV, so such a step can be far too slow. A larger ligand breaks down only by the one or two routes that a rough search with the learned potential PET-MAD found easiest, and takes H in one order. That choice matters: for one Ru precursor, adding other cycles' carbon fragments cut the growth 7 to 600 times, and the precursor's own deposition thousands of times.", "rates": "Harmonic transition-state theory, on the adsorbates' own modes less a saddle's lowest, with those under 50 cm⁻¹ raised to that, and ideal gases with their full entropy. There's no tunnelling, and equivalent paths count once. Diffusion and a molecule's landing in its adsorbed state are assumed to have no barrier. An atom joins or leaves a solid, with no barrier, as a bare adatom. On a flat face a lone one usually lies well above the solid, so the last ligand may leave more easily at a real step or island. A metal atom can also do so with one of the face's O, as at a kink, and in a further run with one halogen. Either can give etching, which may or may not be real. Where DFT's layers of a compound film's own elements, or of Al or Zn, gather into islands, atoms also pass straight between those and the solids, which can speed etching as well as growth, though a step's values are a lone adatom's. Other atoms first have to leave theirs.", "simulation": "Our own mean-field rate equations, with 15 sites a nm² and nothing fitted to measurements, ran from the clean face for up to 100 cycles. Residues can go on building up for thousands, so even a growth that isn't marked as still changing may later fall, or stop. By-products never return, one with a metal, Si or B but no C or H leaves no faster than its vapour pressure in that functional allows (where it isn't also a reactant, and the calculated solids and 100 Pa of O2 can make it up; RPBE's is often many powers of ten above the others', and can give false etching), and the face keeps its structure. In a cycle, residues stay on top and block the face, and a solid that their chemical potentials favour is only noted. The precursor was also run by itself, on the steps that all its cycles on this face share, and once more with its metal's carbides, nitrides, oxides and phosphides free to grow and one atomic layer of the film within reach. Any carbon of its own can also become graphite, with no barrier, in a third such run, and in no other. In those three its own O, and its N except on a nitride, are crowded as its other fragments are. No other solid has a surface of its own, so the model can miss the growth of an oxide that ends a real window. The cycles ended sooner only where they repeated exactly, or were very slow to integrate. Any others are marked as still changing if their deposit varied by over 5% plus 0.005 atoms a nm² in the last 30, unless they swing. A swing's mean can depend on the time steps. Bare foreign adatoms that are under 1e-20 a site name no solid, unless the face also holds islands of them, or bare carbon chains.", "crowding": "A fragment's binding weakens as in DFT's layers of it, or of one with the same two or more atoms other than H, and steeply beyond the densest, which a small cell can make too sharp for a large ligand. Any other, and NH3, is raised by the layer's spreading pressure times its van der Waals footprint, and if it's volatile by at most its binding. Any attraction in DFT's layers is left out, unless single atoms gather into islands. A gas with a calculated vapour pressure counts as volatile above 1e-4 Pa, a sharp switch that can itself start or stop the growth. Only this cycle's own layers lend their curves, so another cycle on this face may crowd the same fragment differently. A molecule that may lie on top of the layer takes almost no room, so one that evaporates slowly can pile up past a layer. A metal complex's saddle is raised as its reactants are, and any other by the mean of its two sides. There are no hydrogen bonds between unlike species, so NH3 and H2O are hindered too much. In 5678 of our rev-vdW-DF2 calculations of a fragment or a saddle in a layer of another, made after this rule was chosen, the mean rise was 0.52 eV, and 0.80 eV by this rule, whose mean error was 0.50 eV (77% of the rises' mean size). 40% of those layers were of O, CO, Cl or F, and 75% on pure metals. A full layer can jam, since a step's products need their whole size in it, which can give a false lack of growth. Growth can be very sensitive to those sizes: making one residue 7% smaller cut one cycle's a hundredfold, and giving fragments that differ only in H their own sizes, in place of one, moved some onsets by over 200 K, in several functionals alike. The model also assumes that H crowds only H, that bare metal atoms crowd only each other, that a co-reactant's own O, N, halogen, Si, B, Al or Zn species crowd only each other (but for O beside a halide or oxide precursor), and that all the rest crowd each other. In DFT's layers those groups do crowd each other. The assumption stands in for a real layer's defects and for reactions on top of it, so the groups' amounts can add up to more than a real face holds. One further run has a single group. Where a layer was calculated in two cells, and its lone fragment binds more strongly in the wider one than in the narrower, that gain is left out, as is any smaller repulsion."}, "checks_against_measurements": ["This model missed our pass mark against published processes (70% of each outcome right, and temperatures within 50 K, better than guessing their median and 75% in order). So did an earlier version, whose cases guided its changes. It ran at its own doses, on flat faces, and is fitted to no case, but wasn't built blind to any. Growth counted, self-limited or not, at any temperature that the paper tried, unless one foreign solid stayed favoured. The figures are rev-vdW-DF2's. Its new cases are too few for a pass. Of 6 processes that grew the metal, it grew it in 3, but all of those are just old cases with one more dose. In 6 that grew an oxide or a nitride, it grew no metal, but nothing else either. For 7 precursors, its temperatures of decomposition were a mean 219 K from the published ones (42% of the absolute temperature; +162 K with its sign), or 120 K (23%; +40 K) if their carbon can become graphite, against 85 K for guessing their median. Many of the published ones are only upper bounds, and one is disputed. On the old cases, which are no test of the changes, it grew the metal in 19 of the 24 that did (RPBE in 4, and rev-vdW-DF2 in 2 if every adsorbate crowds every other), and wrongly in 3 of the 11 that didn't. It was off by 78 K (16%; +58 K) in 18 lowest reported temperatures of growth, against 47 K for guessing, and by 267 K (50%; +255 K) in 8 of decomposition, or 126 K (24%; +37 K) with graphite, against 86 K. Temperatures outside 50 to 650 °C count as those ends, and without graphite 9 of the 15 precursors didn't decompose below 650 °C. Most of the processes that grew the metal burn the ligands of Ru, Rh or Ir, and none confirms the model's growth from a chloride, or of a silicide or an aluminide.", "The model also missed our pass mark on published processes for Co, Cu, Ni, Pt, W and four nitrides, with no silicide or aluminide among them. They were listed beforehand, but the model was then changed after runs on closely related cycles, and a few weren't calculated. In rev-vdW-DF2 it grew the metal in 13 of 15 that did (7 if every adsorbate crowds every other, and 4 in RPBE), though two of those were only a Cu precursor's own decomposition. The count stayed at 13 until more of nitrogen's steps were added, which made it 14, but that came after these results had been seen, so the gain is no test. It grew the metal in just 2 of 12 more that had been set aside as poorer tests. It grew a conducting nitride in 2 of 10 that did, and only from 450 °C. Of 28 that gave an oxide, another nitride or nothing, it wrongly grew the conductor in 11 (4 with that crowding), and nothing in 14. With O₂ or O₃ as the only co-reactant, all 12 processes of Co, Cu, Ni and W really gave oxides, but it gave the metal in 7. It was off by a mean 122 K (23% of the absolute temperature; +89 K with its sign) in 11 lowest reported temperatures of growth, most of all on the nitrides, against 79 K for guessing their median. In 11 temperatures of decomposition, many only bounds and none on Cu or Ni, it was off by 264 K (51%; +264 K), or 135 K (26%; +84 K) with graphite, against 66 K. Those figures count as 650 °C the 2 that didn't grow below that, and the 7 that didn't decompose (1 with graphite).", "Against the tabulated enthalpies of 26 whole reactions of 12 precursors (halides, carbonyls and RuO₄), for each molecule of precursor, the mean absolute error was 1.57 eV (47% of the mean size) in rev-vdW-DF2, 1.59 (47%) in r²SCAN+rVV10, 1.94 (57%) in optB88-vdW and 1.76 (52%) in RPBE. Every one was too far uphill in every method, so the methods' spread doesn't show this error. VASP repeated three of them in all but RPBE, and was a further 0.05 to 0.36 eV uphill (2% to 13% of the error). In rev-vdW-DF2, 93 differences between them of over 0.3 eV (5.1 on average) were 15% off, and 95% had the right sign. So rev-vdW-DF2 missed our pass mark (0.5 eV and 15%). For 3 that burn two precursors' ligands, the mean absolute error was 5.53 eV (8.9% of the mean size) in rev-vdW-DF2, 4.46 (7.1%) in r²SCAN+rVV10, 5.67 (9.1%) in optB88-vdW and 4.88 (7.8%) in RPBE. So rev-vdW-DF2 missed our pass mark (the same).", "Against 15 barriers of small molecules on Ru, Rh, Ir and NiAl, derived from measurements (three are those of functionals that match molecular beams, one of them RPBE), the mean absolute error was 0.41 eV (46% of the mean size) in rev-vdW-DF2, 0.50 (55%) in r²SCAN+rVV10, 0.35 (39%) in optB88-vdW and 0.16 (18%) in RPBE. On average rev-vdW-DF2 put the 7 from the gas 0.56 eV (77%) too low, the 5 splittings on the surface 0.29 eV (31%) too low and the 3 recombinations 0.28 eV (22%) too high. In rev-vdW-DF2, 29 differences between them of over 0.2 eV (0.87 on average) were 58% off, and 86% had the right sign. So rev-vdW-DF2 missed our pass mark (0.2 eV and 25%, with differences under 50% off and 85% right in sign). RPBE met it. Trends between faces are barely tested. No measured case had a halogen, a precursor or a large ligand, or was on Mo or a silicide.", "Against 9 binding energies of H, O and small molecules on Ru, Rh and Ir, derived from measurements, the mean absolute error was 0.33 eV (29% of the mean size) in rev-vdW-DF2, 0.49 (43%) in r²SCAN+rVV10, 0.33 (29%) in optB88-vdW and 0.29 (25%) in RPBE. In rev-vdW-DF2, all of them were too strong. RPBE's error is mostly that of NH₃ and two alkanes, which it binds too weakly or not at all. In rev-vdW-DF2, 7 differences between them of over 0.2 eV (0.61 on average) were 25% off, and 100% had the right sign. So rev-vdW-DF2 missed our pass mark (0.2 eV and 25%, with differences under 50% off and 85% right in sign). Trends between faces are barely tested. No measured case had a halogen, a precursor or a large ligand, or was on Mo or a compound."], "this_network": {"fragments": 116, "steps": {"with a saddle": 169, "with no saddle on their lowest proposed path": 1, "with an estimated top": 1}, "layers": 17}, "how_steps_are_given": "Each functional's list is the reaction energy and the barrier (electronic, in eV), and log10 of the rate constant per second at 200, 300 and 400 °C. All are for the bare face, and count from reactants that lie apart, so crowding changes them. A rate is the constant times each reactant's coverage, and a landing's is for one site at its dose's pressure. The bonds and the prefactor are rev-vdW-DF2's, and the prefactor goes with the electronic barrier at 300 °C. The lists of fastest steps rank only scissions, chosen transfers and desorption, and not additions or most other reverse steps, which may be faster.", "cycle": {"simulation": "rev-vdW-DF2's at 50 °C", "outcome": "unlimited growth", "its last cycle's balance for each Cu atom, to two figures, without traces but with side reactions, which an endless supply of gas can make huge": "Cu(dmap)2(g) → Cu(s) + 0.32 Hdmap(g) + 1.7 CH3N(CH3)CH2C(CH3)O(g) + 0.68 H2(g)", "route": "One closed route along that cycle's net flows, for one unit of Cu. Others run beside it, so its net reaction needn't be the balance. On balance this route takes up no chd.", "net": {"reaction": "Cu(dmap)2(g) → Cu(s) + 2 CH3N(CH3)CH2C(CH3)O(g) + H2(g)", "electronic energy, and free energy at 200, 300 and 400 °C with each gas at 1 bar, in eV": {"rev-vdW-DF2": [0.31, -1.78, -2.15, -2.52], "r²SCAN+rVV10": [0.69, -1.4, -1.77, -2.14], "optB88-vdW": [0.39, -1.7, -2.07, -2.44], "RPBE": [-0.35, -2.44, -2.81, -3.18]}, "agreement": "The functionals agree on the sign at 300 °C, where they differ by up to 1.04 eV, or 47% of its mean size.", "by_other_methods": {"about": "Enthalpy at 298 K, partly from measurement. The gases and the solid's free atoms are in each method, in Gaussians, with rev-vdW-DF2's vibrations. The atoms condense by their elements' measured enthalpies of sublimation (CRC Handbook, 2000), and a compound forms from its elements in rev-vdW-DF2. It has no spin–orbit coupling, whose lowering of a heavy atom would put deposition further downhill. No rate or simulation uses it. Against the tabulated enthalpies of 12 reductions of gaseous halides and oxides by H₂, the mean absolute error was 0.46 eV (20% of the mean size) in ωB97M-V, 0.55 (23%) in ωB97M(2) and 0.35 (15%) in CCSD(T). So ωB97M-V missed our pass mark (0.5 eV and 15%). On the 26 reactions by which the slabs' methods were checked, the mean absolute error was 0.72 eV (21% of the mean size) in ωB97M-V, 0.85 (25%) in ωB97M(2) and 0.32 (9.4%) in CCSD(T). On the 3 that burn ligands, the mean absolute error was 1.68 eV (2.7% of the mean size) in ωB97M-V, 1.68 (2.7%) in ωB97M(2) and 0.32 (2.1%) in CCSD(T) (on the 1 that gave a value). No scored case had Rh or Ir.", "enthalpy_at_25_°C_eV": {"ωB97M-V": 0.3, "ωB97M(2)": 0.35}}}, "doses": [{"dose": "Cu(dmap)2", "sum": "Cu(dmap)2(g) → Cu(s) + 2 CH3N(CH3)CH2C(CH3)O(g) + H2(g)", "steps": [{"step": "Cu(dmap)2(g) → Cu(dmap)2*", "rev-vdW-DF2": [-2.25, 0.0, 3.7, 3.7, 3.6], "r²SCAN+rVV10": [-2.65, 0.0, 3.7, 3.7, 3.6], "optB88-vdW": [-2.51, 0.0, 3.7, 3.7, 3.6], "RPBE": [0.02, 0.02, -2.1, -1.9, -1.8]}, {"step": "Cu(dmap)2* → Cu(CH3N(CH3)CH2C(CH3)O)(dmap)* + H*", "times": "2", "rev-vdW-DF2": [0.14, 0.81, 6.4, 7.6, 8.5], "r²SCAN+rVV10": [0.08, 0.78, 6.6, 7.8, 8.7], "optB88-vdW": [0.21, 0.86, 5.8, 7.1, 8.1], "RPBE": [-0.06, 0.95, 4.8, 6.4, 7.4], "bonds_at_the_saddle": "C–H 1.72 Å", "log10_prefactor": 14.7}, {"step": "Cu(CH3N(CH3)CH2C(CH3)O)(dmap)* → Cu(dmap)* + CH3N(CH3)CH2C(CH3)O*", "times": "2", "note": "Its lowest proposed path had no saddle. Any further barrier is the height of a pose on that path over the lowest one.", "rev-vdW-DF2": [0.1, 0.14, 11.6, 11.9, 12.1], "r²SCAN+rVV10": [0.0, 0.1, 12.1, 12.5, 12.7], "optB88-vdW": [0.13, 0.13, 11.3, 11.6, 11.9], "RPBE": [0.32, 0.37, 9.3, 10.0, 10.5], "log10_prefactor": 13.2}, {"step": "Cu(dmap)* → Cu* + dmap*", "rev-vdW-DF2": [0.28, 0.6, 7.0, 8.0, 8.8], "r²SCAN+rVV10": [0.29, 0.63, 6.6, 7.7, 8.5], "optB88-vdW": [0.26, 0.57, 7.2, 8.2, 8.9], "RPBE": [0.52, 0.63, 6.7, 7.8, 8.5], "bonds_at_the_saddle": "Cu–N 3.01 Å", "log10_prefactor": 13.3}, {"step": "Cu(dmap)* + dmap* → Cu(dmap)2*", "rev-vdW-DF2": [0.47, 0.73, 5.4, 6.7, 7.6], "r²SCAN+rVV10": [0.74, 0.88, 3.7, 5.3, 6.5], "optB88-vdW": [0.4, 0.66, 6.1, 7.3, 8.1], "RPBE": [0.17, 0.76, 5.1, 6.4, 7.4], "bonds_at_the_saddle": "Cu–O 2.57 Å", "log10_prefactor": 13.1}, {"step": "CH3N(CH3)CH2C(CH3)O* → CH3N(CH3)CH2C(CH3)O(g)", "times": "2", "rev-vdW-DF2": [0.86, 0.86, 9.5, 10.9, 11.9], "r²SCAN+rVV10": [1.2, 1.2, 5.9, 8.0, 9.4], "optB88-vdW": [1.0, 1.0, 8.0, 9.7, 10.9], "RPBE": [-0.52, 0.0, 13.0, 13.1, 13.1], "log10_prefactor": 18.5}, {"step": "2 H* → H2*", "rev-vdW-DF2": [0.37, 0.91, 4.5, 6.2, 7.4], "r²SCAN+rVV10": [0.67, 1.01, 3.6, 5.4, 6.7], "optB88-vdW": [0.27, 0.94, 4.3, 6.0, 7.2], "RPBE": [0.19, 0.94, 4.3, 6.0, 7.2], "bonds_at_the_saddle": "H–H 1.00 Å", "log10_prefactor": 14.2}, {"step": "H2* → H2(g)", "rev-vdW-DF2": [0.04, 0.04, 11.2, 11.1, 11.0], "r²SCAN+rVV10": [0.05, 0.05, 11.1, 11.1, 11.0], "optB88-vdW": [0.05, 0.05, 11.1, 11.0, 11.0], "RPBE": [-0.02, 0.0, 11.9, 11.6, 11.5], "log10_prefactor": 11.4}, {"step": "Cu* → Cu(s)", "reaction_energy_eV": {"rev-vdW-DF2": -0.81, "r²SCAN+rVV10": -0.97, "optB88-vdW": -0.76, "RPBE": -0.7}}]}]}, "competing_reactions": {"fastest_steps_of_each_reactant_and_ligand": {"Cu(dmap)2*": [{"step": "Cu(dmap)2* → Cu(dmap)* + dmap*", "rev-vdW-DF2": [-0.47, 0.26, 9.4, 9.9, 10.2], "r²SCAN+rVV10": [-0.74, 0.14, 10.6, 10.9, 11.1], "optB88-vdW": [-0.4, 0.27, 9.3, 9.8, 10.2], "RPBE": [-0.17, 0.59, 5.8, 6.9, 7.7], "bonds_at_the_saddle": "Cu–O 2.57 Å", "log10_prefactor": 12.1}, {"step": "Cu(dmap)2* → Cu(CH3N(CH3)CH2C(CH3)O)(dmap)* + H*", "values": "as above"}, {"step": "Cu(dmap)2* + H* → Cu(dmap)* + Hdmap*", "note": "Its top is the highest of several saddles.", "rev-vdW-DF2": [-0.18, 0.75, 6.0, 7.3, 8.2], "r²SCAN+rVV10": [-0.1, 0.9, 4.3, 5.9, 7.1], "optB88-vdW": [-0.13, 0.77, 5.6, 7.0, 8.0], "RPBE": [-0.28, 0.86, 4.8, 6.3, 7.4], "bonds_at_the_saddle": "Cu–O 1.95 Å, O–H 1.49 Å", "log10_prefactor": 13.8}, {"step": "Cu(dmap)2* → Cu(dmap)2(g)", "rev-vdW-DF2": [2.25, 2.25, -5.4, -1.3, 1.5], "r²SCAN+rVV10": [2.65, 2.65, -9.7, -4.8, -1.5], "optB88-vdW": [2.51, 2.51, -8.2, -3.6, -0.4], "RPBE": [-0.02, 0.0, 13.0, 13.1, 13.1], "log10_prefactor": 18.4}], "chd*": [{"step": "chd* → chd(g)", "rev-vdW-DF2": [0.69, 0.69, 9.4, 10.6, 11.4], "r²SCAN+rVV10": [1.0, 1.0, 6.2, 7.9, 9.1], "optB88-vdW": [0.75, 0.75, 8.8, 10.1, 10.9], "RPBE": [-0.54, 0.0, 13.0, 13.1, 13.1], "log10_prefactor": 16.7}, {"step": "chd* → cyclo[CH2CHCHCHCHCH]* + H*", "rev-vdW-DF2": [0.03, 0.7, 6.5, 7.5, 8.3], "r²SCAN+rVV10": [-0.22, 0.54, 8.2, 8.9, 9.4], "optB88-vdW": [0.16, 0.84, 4.9, 6.2, 7.2], "RPBE": [0.4, 1.06, 2.6, 4.3, 5.5], "bonds_at_the_saddle": "C–H 1.58 Å", "log10_prefactor": 13.7}], "dmap*": [{"step": "dmap* → CH3N(CH3)CH2C(CH3)O* + H*", "rev-vdW-DF2": [0.72, 1.18, 2.8, 4.7, 6.1], "r²SCAN+rVV10": [0.82, 1.28, 1.8, 3.8, 5.3], "optB88-vdW": [0.74, 1.22, 2.4, 4.4, 5.8], "RPBE": [0.42, 1.1, 3.7, 5.4, 6.7], "bonds_at_the_saddle": "C–H 1.68 Å", "log10_prefactor": 15.1}]}, "the_precursor_alone": {"about": "One dose and purge of the precursor on the clean face at 400 °C, in rev-vdW-DF2's simulation.", "gases_given_off_less_taken_up_per_nm2": {"CH3N(CH3)CH2C(CH3)O(g)": 250000, "Cu(dmap)2(g)": -120000, "H2(g)": 120000, "Hdmap(g)": 360}, "left_on_each_nm2": {}, "one_of_its_routes": "Cu(dmap)2(g) → Cu(s) + 2 CH3N(CH3)CH2C(CH3)O(g) + H2(g)", "steps": [{"step": "Cu(dmap)2(g) → Cu(dmap)2*", "values": "as above"}, {"step": "Cu(dmap)2* → Cu(dmap)* + dmap*", "values": "as above"}, {"step": "Cu(dmap)* → Cu* + dmap*", "values": "as above"}, {"step": "dmap* → CH3N(CH3)CH2C(CH3)O* + H*", "times": "2", "values": "as above"}, {"step": "CH3N(CH3)CH2C(CH3)O* → CH3N(CH3)CH2C(CH3)O(g)", "times": "2", "values": "as above"}, {"step": "2 H* → H2*", "values": "as above"}, {"step": "H2* → H2(g)", "values": "as above"}, {"step": "Cu* → Cu(s)", "values": "as above"}]}, "by_thermodynamics": {"about": "Each reactant's most favourable overall reaction by itself or with the film, whatever its rate, among the calculated solids and this network's gases, by rev-vdW-DF2's free energy at 300 °C.", "Cu(dmap)2": {"reaction": "Cu(dmap)2(g) → Cu(s) + 3 C(s) + CO2(g) + N2(g) + 6 CH4(g)", "electronic energy, and free energy at 200, 300 and 400 °C with each gas at 1 bar, in eV": {"rev-vdW-DF2": [-3.91, -9.41, -10.43, -11.43], "r²SCAN+rVV10": [-3.74, -9.24, -10.25, -11.26], "optB88-vdW": [-3.98, -9.49, -10.5, -11.51], "RPBE": [-5.63, -11.13, -12.14, -13.15]}, "agreement": "The functionals agree on the sign at 300 °C, where they differ by up to 1.89 eV, or 17% of its mean size."}, "chd": {"reaction": "chd(g) → 4 C(s) + 2 CH4(g)", "electronic energy, and free energy at 200, 300 and 400 °C with each gas at 1 bar, in eV": {"rev-vdW-DF2": [-2.61, -3.19, -3.29, -3.38], "r²SCAN+rVV10": [-2.76, -3.33, -3.44, -3.53], "optB88-vdW": [-2.65, -3.22, -3.32, -3.42], "RPBE": [-2.14, -2.71, -2.81, -2.91]}, "agreement": "The functionals agree on the sign at 300 °C, where they differ by up to 0.63 eV, or 20% of its mean size."}}, "decomposition_in_the_gas": {"method": "Single points in Gaussian bases in our DFT code, on PBE0-D3(BJ) structures, for the single steps that a search with the learned potential OrbMol-v2 found likeliest. Saddles have transition-state theory's rates, and bonds that break without one a ceiling, from rejoining at every collision. The rates are for 10 Pa of the vapour in 100 Pa of N2, and are forward ones alone, so less is lost where the products rejoin. Surfaces, chains and routes of several steps aren't counted, and can be far faster. Against 5 measured rates of silanes' and aluminium alkyls' eliminations at high pressure, the rates were off by a mean factor of 18.1 in ωB97M-V, 19.8 in PBE0-D3(BJ) and 86.0 in r²SCAN-D4. As free-energy barriers, in ωB97M-V, 8 differences between them of over 0.2 eV (0.68 on average) were 29% off, and 100% had the right sign. So ωB97M-V missed our pass mark (tenfold, with differences under 50% off and 85% right in sign). No transition metal's rate was checked, nor the slowing at low pressure. These rates aren't in the simulation.", "Cu(dmap)2": {"fastest_at_400_°C": "Cu(dmap)2 → CuH(dmap) + CH3N(CH3)CH2C(CH3)O", "log10 of the calculated channels' forward rate per second at 200, 300 and 400 °C": {"ωB97M-V": [-3.4, -0.4, 1.7], "PBE0-D3(BJ)": [-2.5, 0.4, 2.4], "r²SCAN-D4": [-1.3, 1.3, 3.2], "ωB97M(2)": [-3.2, -0.2, 1.9]}}, "chd": {"fastest_at_400_°C": "chd → cyclo[CH2CHCHCHCHCH] + H", "doubts": ["A molecule with a ring or a multiple bond often falls apart fastest by a shift of hydrogen, a retro-ene step or its ring's opening, which the total lacks."], "log10 of a ceiling on the calculated channels' forward rate per second at 200, 300 and 400 °C": {"ωB97M-V": [-17.9, -11.9, -7.6], "PBE0-D3(BJ)": [-15.8, -10.2, -6.2], "r²SCAN-D4": [-14.8, -9.3, -5.4], "ωB97M(2)": [-18.4, -12.3, -7.9], "CCSD(T)": [-18.5, -12.3, -8.0]}}}}, "simulated_growth": {"about": "Simulated every 25 °C. Growth is the metal's atoms a nm² in the last cycle, and counts from 0.15. It's unlimited, as in chemical vapour deposition, if it's over 30 or if a dose of the precursor by itself still deposits over a quarter as much after 200 to 1,900 s of it, on the shared steps, which lack any traps or routes that this cycle's add. That deposit may then still be changing, by tenfold or more. What one reactant deposits otherwise is named at about that share, and etching is a net loss of the metal. Such rates assume an endless supply of gas. Self-limited growth needn't be saturated, since the cycle may clear the residues that stop a reactant by itself. A window is where growth is self-limited, the metal's share of the deposit is within 9 at.% of the film's, the precursor doesn't go on depositing with its residues, and no foreign solid is named. One is named only if it's favoured at the end of every dose (in unlimited growth, of the precursor's), among the elements and the incomplete set of compounds, nearly all binary, that were calculated. The face also has to hold over one atom a nm² of each of its foreign elements, even if only in whole ligands, so a solid may be favoured within a window too. Of several, the one that gains most for each of its atoms is named, though another may be more stable. All four functionals put every checked deposition from a halide, a carbonyl or RuO4 too far uphill, by about half of its enthalpy's mean size, so a lack of growth, or etching, may be false even where they agree.", "doubt": "Published ALD with this precursor runs at 80 to 175 °C, so any deposition by itself there, and the unlimited growth that follows from it, are probably false. As the precursor lands, a ligand already lets go of much of its hold on the metal, so its binding includes that, and its first barriers aren't those of the whole molecule. Whether a search finds such a form is partly chance, and can make similar precursors' binding differ by over 2 eV. The precursor's carbon has no sink in the model's main runs, so any that stays shuts the face, and limits the growth by assumption. A lack of deposition by the precursor alone, or a window's upper end, is therefore no sign that it's stable. In the other limit, if its carbon can also become graphite with no barrier, which may be too easy, the precursor alone first goes on depositing at 50 °C in rev-vdW-DF2. Only bare C atoms and chains become graphite, so any other fragments can jam the face, and delay that by over 100 K.", "rev-vdW-DF2": {"outcomes": {"50 to 650 °C": "unlimited growth"}, "°C": [100, 150, 200, 250, 300, 350, 400], "Cu in a cycle": [1000, 2500, 14000, 65000, 130000, 130000, 120000], "Cu from the precursor alone, with no sink for its carbon": [1000, 2500, 14000, 65000, 130000, 130000, 120000], "Cu from the precursor alone, if its residues can form solids, and its carbon graphite, with no barrier": [1000, 2500, 14000, 65000, 130000, 130000, 120000], "C left in broken ligands by its first dose": [0, 0, 0, 0, 0, 0, 0]}, "r²SCAN+rVV10": {"outcomes": {"50 to 350 °C": "unlimited growth", "375 to 625 °C": "unlimited growth, with solid C favoured", "650 °C": "unlimited growth"}, "°C": [100, 150, 200, 250, 300, 350, 400], "Cu in a cycle": [330, 760, 5500, 22000, 82000, 130000, 120000], "Cu from the precursor alone, with no sink for its carbon": [330, 760, 5400, 22000, 82000, 130000, 120000], "Cu from the precursor alone, if its residues can form solids, and its carbon graphite, with no barrier": [330, 760, 5400, 22000, 82000, 130000, 120000], "C left in broken ligands by its first dose": [0, 0.13, 0.042, 0.024, 0.014, 0.0089, 0.43]}, "optB88-vdW": {"outcomes": {"50 to 650 °C": "unlimited growth"}, "°C": [100, 150, 200, 250, 300, 350, 400], "Cu in a cycle": [88, 910, 8300, 38000, 120000, 130000, 120000], "Cu from the precursor alone, with no sink for its carbon": [88, 910, 8300, 38000, 120000, 130000, 120000], "Cu from the precursor alone, if its residues can form solids, and its carbon graphite, with no barrier": [88, 910, 8300, 38000, 120000, 130000, 120000], "C left in broken ligands by its first dose": [0, 0, 0, 0, 0, 0, 0]}, "RPBE": {"outcomes": {"50 to 650 °C": "no growth of Cu"}, "°C": [100, 150, 200, 250, 300, 350, 400], "Cu in a cycle": [0, 0, 0, 0, 0, 0, 0], "Cu from the precursor alone, with no sink for its carbon": [0, 0, 0, 0, 0, 0, 0], "Cu from the precursor alone, if its residues can form solids, and its carbon graphite, with no barrier": [0, 0, 0, 0, 0, 0, 0], "C left in broken ligands by its first dose": [0, 0, 0, 0, 0, 0, 0], "at_400_°C_where_the_cycles_give_no_growth": {"left_on_each_nm2": {}, "most_limiting_step": "Cu(dmap)2* → Cu(dmap)* + dmap*, in the dose and purge of Cu(dmap)2. Its barrier on the bare face is 0.59 eV. Made ten times faster both ways, it raises the growth a few cycles later from 2.9e-06 to 2.1e-05, the most of 9 tried that pile up no residue. Over the last 20 of 200 more cycles the mean growth is 2.1e-05 with that haste, and 2.9e-06 without."}}, "rev-vdW-DF2, if every adsorbate crowds every other": {"50 to 650 °C": "unlimited growth"}}, "one_simulated_cycle": {"about": "Cycle 3 of rev-vdW-DF2's simulation at 50 °C, on each nm². Only the largest amounts are given.", "doses": [{"dose": "Cu(dmap)2", "gases_given_off_less_taken_up": {"CH3N(CH3)CH2C(CH3)O(g)": 2600, "Cu(dmap)2(g)": -1600, "H2(g)": 1100, "Hdmap(g)": 490}, "left_after_its_purge": {"dmap*": 2.0, "H*": 0.87}}, {"dose": "chd", "gases_given_off_less_taken_up": {"H2(g)": 0.87, "chd(g)": -0.68, "C6H6(g)": 0.62, "CH3N(CH3)CH2C(CH3)O(g)": 0.24, "cyclo[CH2CH2CH2CH2CHCH](g)": 0.062}, "left_after_its_purge": {"dmap*": 1.8, "H*": 0.49}}]}, "simulated_window_up_to_400_°C": {"rev-vdW-DF2": "none", "r²SCAN+rVV10": "none", "optB88-vdW": "none", "RPBE": "none", "agreement": "No functional has one.", "rev-vdW-DF2, if every adsorbate crowds every other": "none"}}